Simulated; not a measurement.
{"formula": "Nb12Sn3As", "space_group": "Pmmm", "property": "Mössbauer parameters", "of": {"nucleus": "119Sn"}, "method": {"name": "r²SCAN", "program": "dft", "known_error": "In our tests its isomer shifts missed 27 measured ones by 0.12 mm/s on average, and its splittings were typically a quarter off, and too large for tin(II)."}, "notes": ["The parameters are for atoms at rest. Velocities are for the γ ray of 23.87 keV. The splitting has the sign of eQVzz, for the excited level's tabulated quadrupole moment Q of −132 mb (Stone, IAEA, INDC(NDS)-0833, 2021). A site's number counts its element's sites in the structure's order.", "The isomer shift is against CaSnO₃ or SnO₂, from the density at the nucleus by a straight line that is fitted to the measured shifts of 27 sites. How well it ranks similar crystals hasn't been tested.", "Spin–orbit coupling is left out, which can move the gradients at and beside Sn. In our tests it moved some heavy elements' by next to nothing, and Bi's in Bi₂Se₃ by over half."], "structure": {"cell": {"a": 5.262, "b": 5.244, "c": 10.556}, "sites": [["Nb", "2m", 0, 0.2474, 0], ["Nb", "2n", 0, 0.2556, 0.5], ["Nb", "2s", 0.5, 0, 0.1264], ["Nb", "2s", 0.5, 0, 0.3787], ["Nb", "4x", 0.2566, 0.5, 0.2579], ["Sn", "1f", 0.5, 0.5, 0], ["Sn", "2q", 0, 0, 0.2502], ["As", "1h", 0.5, 0.5, 0.5]], "relaxed_in": "r²SCAN", "starting_structure": "a guess, made by putting other elements into a known structure and scaling its cell"}, "values": {"sites": {"Sn1": {"isomer_shift_mm_per_s": 1.4, "quadrupole_splitting_mm_per_s": -0.31, "Vzz_1e21_V_per_m2": 3.63, "asymmetry": 0.46, "Vzz_axis": "along c"}, "Sn2": {"isomer_shift_mm_per_s": 1.39, "quadrupole_splitting_mm_per_s": -0.04, "Vzz_1e21_V_per_m2": 0.43, "asymmetry": 0.14, "Vzz_axis": "along c"}}, "mean_isomer_shift_mm_per_s": 1.4}, "ground_state": {"method": "r²SCAN", "program": "dft", "energy_above_hull_meV_per_atom": 26, "magnetic_order": "none"}, "notes_on_the_results": {"notes": ["By Löwdin's projections, Sn1's valence shell holds 1.19 s and 3.02 p electrons, of which the p orbital along the axis of Vzz holds 0.99 electrons, and the two across it 1.01 each on average; Sn2's valence shell holds 1.18 s and 3.01 p electrons, of which the p orbital along the axis of Vzz holds 1.00 electrons, and the two across it 1.01 each on average. These counts move charge from anions to cations, so they compare only between sites with like neighbours, and to about 0.03 electron. In our tests an imbalance of under 0.2 electron followed the gradient poorly. In a few test crystals an s electron was worth about +3.6 mm/s of shift, and a p electron −0.4."]}, "run_times": {"this_property": ["r²SCAN single point with electric field gradients, 2 runs (16 atoms): 25 s (294 k-points) and 47 s (648 k-points) on 16 vCPUs (Intel Xeon).", "r²SCAN single point (16 atoms, 294 k-points): 18 s on 16 vCPUs (Intel Xeon).", "Together these used 24 vCPU-minutes."]}}